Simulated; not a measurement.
{"series": "Ions by the loss of Me from RuMeClₙ, in the gas", "what_changes": "the number of Cl ligands, n", "about": "These values are gathered from the members' own records, and the series may have further members that aren't given here. A pair of members is compared in the methods that have both. The methods disagree on it if two put it in opposite orders, each by more than any stated margin, and it's otherwise too close to tell if one is within that margin. Signs are counted likewise. A percentage is null where the mean size is within the margin. Agreement between methods doesn't show that they're right.", "quantities": [{"quantity": "the threshold at 0 K of dissociative attachment, with the electron on what is lost, in eV", "methods_and_checks": ["A threshold is the least energy that an electron has to bring for the parts at rest, with no barrier or resonance calculated, and a negative one means that the step gives out energy. Single points in PySCF, in a triple-zeta basis with diffuse functions (quadruple zeta for CCSD(T)), on ωB97X-D3(BJ) structures, with a shared spin–orbit shift and, unless the value is vertical, zero-point energy. A member may never have been made. Each ion has the lowest form that any start reached. Other isomers weren't searched for, and may lie lower. Thresholds of attachment aren't checked against measurements."], "members": [{"member": "e⁻ + RuMe → Ru + CH3⁻", "note": "One determinant may give only part of the spin–orbit lowering of the free Ru, so thresholds that produce it may be too high.", "ωB97M-V": 2.29, "PBE0-D3(BJ)": 2.3, "r²SCAN-D4": 2.36, "B2GP-PLYP-D3(BJ)": 2.27, "CCSD(T)": 2.18}, {"member": "e⁻ + RuMeCl → RuCl + CH3⁻", "note": "The triplet of RuMeCl lies too close to its quintet to be sure of its spin.", "ωB97M-V": 2.0, "PBE0-D3(BJ)": 2.3, "r²SCAN-D4": 2.42, "B2GP-PLYP-D3(BJ)": 2.21, "CCSD(T)": 2.29}, {"member": "e⁻ + RuMeCl2 → RuCl2 + CH3⁻", "ωB97M-V": 1.79, "PBE0-D3(BJ)": 1.98, "r²SCAN-D4": 2.08, "B2GP-PLYP-D3(BJ)": 1.94, "CCSD(T)": 1.86}, {"member": "e⁻ + RuMeCl3 → RuCl3 + CH3⁻", "note": "The methods disagree on the spin of RuMeCl3: the triplet is lower in r²SCAN-D4, by up to 0.02 eV. The relaxed RuMeCl3 is taken as the singlet in every method.", "ωB97M-V": 1.99, "PBE0-D3(BJ)": 2.06, "r²SCAN-D4": 2.06, "B2GP-PLYP-D3(BJ)": 2.24, "CCSD(T)": 2.01}], "agreement": {"margin": 0.05, "all methods": {"on_each_member's_sign": {"agree": 4, "disagree": 0}, "on_each_pair's_order": {"agree": 2, "disagree": 1, "too_close_to_tell": 3}}, "PBE0-D3(BJ) against ωB97M-V": {"on_each_member's_sign": {"agree": 4, "disagree": 0}, "on_each_pair's_order": {"agree": 4, "disagree": 0, "too_close_to_tell": 2}, "mean_difference": 0.142, "mean_absolute_difference_as_percent_of_the_mean_size": 7.1, "mean_absolute_difference_in_changes_between_members_as_percent_of_their_mean_size": 65.6}, "r²SCAN-D4 against ωB97M-V": {"on_each_member's_sign": {"agree": 4, "disagree": 0}, "on_each_pair's_order": {"agree": 3, "disagree": 1, "too_close_to_tell": 2}, "mean_difference": 0.212, "mean_absolute_difference_as_percent_of_the_mean_size": 10.5, "mean_absolute_difference_in_changes_between_members_as_percent_of_their_mean_size": 84.1}, "B2GP-PLYP-D3(BJ) against ωB97M-V": {"on_each_member's_sign": {"agree": 4, "disagree": 0}, "on_each_pair's_order": {"agree": 4, "disagree": 0, "too_close_to_tell": 2}, "mean_difference": 0.148, "mean_absolute_difference_as_percent_of_the_mean_size": 7.8, "mean_absolute_difference_in_changes_between_members_as_percent_of_their_mean_size": 57.6}, "CCSD(T) against ωB97M-V": {"on_each_member's_sign": {"agree": 4, "disagree": 0}, "on_each_pair's_order": {"agree": 4, "disagree": 1, "too_close_to_tell": 1}, "mean_difference": 0.0675, "mean_absolute_difference_as_percent_of_the_mean_size": 6.1, "mean_absolute_difference_in_changes_between_members_as_percent_of_their_mean_size": 82.8}}}, {"quantity": "the threshold at 0 K of dissociative ionisation, in eV", "methods_and_checks": ["A threshold is the least energy that an electron has to bring for the parts at rest, with no barrier or resonance calculated, and a negative one means that the step gives out energy. Single points in PySCF, in a triple-zeta basis with diffuse functions (quadruple zeta for CCSD(T)), on ωB97X-D3(BJ) structures, with a shared spin–orbit shift and, unless the value is vertical, zero-point energy. A member may never have been made. Each ion has the lowest form that any start reached. Other isomers weren't searched for, and may lie lower. The check that follows covers only the members that are marked as within it. On 16 measured thresholds of dissociative ionisation (of halomethanes, three hydrides and three carbonyls), ωB97M-V is off by a mean of 0.25 eV (2.1%), which passes the limit of 3% that was set beforehand, as do its trends."], "members": [{"member": "e⁻ + RuMe → Ru⁺ + CH3 + 2 e⁻", "note": "One determinant may give only part of the spin–orbit lowering of the free Ru⁺, so thresholds that produce it may be too high.", "ωB97M-V": 9.23, "PBE0-D3(BJ)": 9.54, "r²SCAN-D4": 9.74, "B2GP-PLYP-D3(BJ)": 9.37, "CCSD(T)": 9.44}, {"member": "e⁻ + RuMeCl → RuCl⁺ + CH3 + 2 e⁻", "note": "The triplet of RuMeCl lies too close to its quintet to be sure of its spin.", "ωB97M-V": 10.36, "PBE0-D3(BJ)": 10.38, "r²SCAN-D4": 10.34, "B2GP-PLYP-D3(BJ)": 10.34, "CCSD(T)": 10.46}, {"member": "e⁻ + RuMeCl2 → RuCl2⁺ + CH3 + 2 e⁻", "ωB97M-V": 11.62, "PBE0-D3(BJ)": 11.56, "r²SCAN-D4": 11.38, "B2GP-PLYP-D3(BJ)": 11.54, "CCSD(T)": 11.69}, {"member": "e⁻ + RuMeCl3 → RuCl3⁺ + CH3 + 2 e⁻", "note": "The methods disagree on the spin of RuMeCl3: the triplet is lower in r²SCAN-D4, by up to 0.02 eV. The relaxed RuMeCl3 is taken as the singlet in every method.", "ωB97M-V": 11.75, "PBE0-D3(BJ)": 11.47, "r²SCAN-D4": 11.18, "B2GP-PLYP-D3(BJ)": 11.49, "CCSD(T)": 11.57}], "agreement": {"margin": 0.05, "all methods": {"on_each_member's_sign": {"agree": 4, "disagree": 0}, "on_each_pair's_order": {"agree": 5, "disagree": 1}}, "PBE0-D3(BJ) against ωB97M-V": {"on_each_member's_sign": {"agree": 4, "disagree": 0}, "on_each_pair's_order": {"agree": 5, "disagree": 1}, "mean_difference": -0.0025, "mean_absolute_difference_as_percent_of_the_mean_size": 1.6, "mean_absolute_difference_in_changes_between_members_as_percent_of_their_mean_size": 21.0}, "r²SCAN-D4 against ωB97M-V": {"on_each_member's_sign": {"agree": 4, "disagree": 0}, "on_each_pair's_order": {"agree": 5, "disagree": 1}, "mean_difference": -0.08, "mean_absolute_difference_as_percent_of_the_mean_size": 3.1, "mean_absolute_difference_in_changes_between_members_as_percent_of_their_mean_size": 39.2}, "B2GP-PLYP-D3(BJ) against ωB97M-V": {"on_each_member's_sign": {"agree": 4, "disagree": 0}, "on_each_pair's_order": {"agree": 5, "disagree": 0, "too_close_to_tell": 1}, "mean_difference": -0.055, "mean_absolute_difference_as_percent_of_the_mean_size": 1.2, "mean_absolute_difference_in_changes_between_members_as_percent_of_their_mean_size": 14.3}, "CCSD(T) against ωB97M-V": {"on_each_member's_sign": {"agree": 4, "disagree": 0}, "on_each_pair's_order": {"agree": 5, "disagree": 1}, "mean_difference": 0.05, "mean_absolute_difference_as_percent_of_the_mean_size": 1.3, "mean_absolute_difference_in_changes_between_members_as_percent_of_their_mean_size": 13.6}}}, {"quantity": "the threshold at 0 K of dissociative attachment, with the electron on what remains, in eV", "methods_and_checks": ["A threshold is the least energy that an electron has to bring for the parts at rest, with no barrier or resonance calculated, and a negative one means that the step gives out energy. Single points in PySCF, in a triple-zeta basis with diffuse functions (quadruple zeta for CCSD(T)), on ωB97X-D3(BJ) structures, with a shared spin–orbit shift and, unless the value is vertical, zero-point energy. A member may never have been made. Each ion has the lowest form that any start reached. Other isomers weren't searched for, and may lie lower. Thresholds of attachment aren't checked against measurements."], "members": [{"member": "e⁻ + RuMe → Ru⁻ + CH3", "note": "One determinant may give only part of the spin–orbit lowering of the free Ru⁻, so thresholds that produce it may be too high.", "ωB97M-V": 1.4, "PBE0-D3(BJ)": 1.45, "r²SCAN-D4": 1.39, "B2GP-PLYP-D3(BJ)": 1.36, "CCSD(T)": 1.2}, {"member": "e⁻ + RuMeCl → RuCl⁻ + CH3", "note": "The triplet of RuMeCl lies too close to its quintet to be sure of its spin.", "ωB97M-V": 0.82, "PBE0-D3(BJ)": 0.9, "r²SCAN-D4": 0.78, "B2GP-PLYP-D3(BJ)": 0.77, "CCSD(T)": 0.77}, {"member": "e⁻ + RuMeCl2 → RuCl2⁻ + CH3", "ωB97M-V": -0.9, "PBE0-D3(BJ)": -0.57, "r²SCAN-D4": -0.52, "B2GP-PLYP-D3(BJ)": -0.78, "CCSD(T)": -0.74}, {"member": "e⁻ + RuMeCl3 → RuCl3⁻ + CH3", "note": "The methods disagree on the spin of RuMeCl3: the triplet is lower in r²SCAN-D4, by up to 0.02 eV. The relaxed RuMeCl3 is taken as the singlet in every method. CCSD(T) is unsure, since its triples move it by 0.71 eV for this value.", "ωB97M-V": -1.82, "PBE0-D3(BJ)": -1.6, "r²SCAN-D4": -1.45, "B2GP-PLYP-D3(BJ)": -1.47, "CCSD(T)": -1.76}], "agreement": {"margin": 0.05, "all methods": {"on_each_member's_sign": {"agree": 4, "disagree": 0}, "on_each_pair's_order": {"agree": 6, "disagree": 0}}, "PBE0-D3(BJ) against ωB97M-V": {"on_each_member's_sign": {"agree": 4, "disagree": 0}, "on_each_pair's_order": {"agree": 6, "disagree": 0}, "mean_difference": 0.17, "mean_absolute_difference_as_percent_of_the_mean_size": 13.8, "mean_absolute_difference_in_changes_between_members_as_percent_of_their_mean_size": 8.6}, "r²SCAN-D4 against ωB97M-V": {"on_each_member's_sign": {"agree": 4, "disagree": 0}, "on_each_pair's_order": {"agree": 6, "disagree": 0}, "mean_difference": 0.175, "mean_absolute_difference_as_percent_of_the_mean_size": 16.2, "mean_absolute_difference_in_changes_between_members_as_percent_of_their_mean_size": 14.4}, "B2GP-PLYP-D3(BJ) against ωB97M-V": {"on_each_member's_sign": {"agree": 4, "disagree": 0}, "on_each_pair's_order": {"agree": 6, "disagree": 0}, "mean_difference": 0.095, "mean_absolute_difference_as_percent_of_the_mean_size": 11.3, "mean_absolute_difference_in_changes_between_members_as_percent_of_their_mean_size": 12.0}, "CCSD(T) against ωB97M-V": {"on_each_member's_sign": {"agree": 4, "disagree": 0}, "on_each_pair's_order": {"agree": 6, "disagree": 0}, "mean_difference": -0.0075, "mean_absolute_difference_as_percent_of_the_mean_size": 9.5, "mean_absolute_difference_in_changes_between_members_as_percent_of_their_mean_size": 10.5}}}]}